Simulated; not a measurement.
{"formula": "LaNiAl3", "space_group": "I4mm", "property": "optical response and colour of a metal", "method": {"name": "r²SCAN", "program": "dft", "known_error": "In our tests on 21 metals, its reflectance near 633 nm missed the measured one by 4 percentage points in the median, but by 19 to 28 in copper, TiN and AuAl₂, and in an earlier test by 38 in VN."}, "notes": ["The spectrum is that of independent particles, without local fields or spin–orbit coupling. The free electrons' damping isn't calculated, but taken as 0.1 eV. The transitions between bands are smeared by 0.1 eV, and their lifetimes, which would smooth peaks and dips, are left out.", "A reflectance is a flat surface's at normal incidence, and the colour is that of its mirror reflection in daylight. They and ε are means over polarisations. The film is free-standing and has that mean ε, and the sunlight is AM1.5G. The sphere is far smaller than the wavelength, and a value for a range is a mean over photon energy. The dip is the lowest clear local minimum from 390 to 750 nm, and its place is only rough.", "r²SCAN misplaces the f levels of La, so the transitions from or to them are unreliable.", "The lowest plasmon is taken as the first energy at which ε₁ rises through zero with an ε₂ under 2, or under 5 if that zero is sharp. The strongest peak of energy loss can lie far higher. Over 8 eV ε₁ often grazes zero, so the plasmon can be many eV wide, and another zero could have counted. Its energy hasn't been tested against measurement."], "caution": "The crystal's structure or ground state is in some doubt; see the notes after the results.", "values": {"unscreened_plasma_energy_of_free_electrons_eV": 4.49, "least_unscreened_plasma_energy_over_polarisations_eV": 4.24, "polarisation_of_plasmon_and_onset": "none, as they are those of the mean ε", "lowest_plasmon_eV": 13.89, "interband_onset_eV": null, "reflectance_percent": {"450 nm": 53, "550 nm": 51, "633 nm": 55, "650 nm": 55}, "permittivity_at_633_nm": {"ε1": -1.8, "ε2": 20}, "dip_in_reflectance": {"wavelength_nm": 520, "reflectance_percent": 51}, "interband_ε2": {"0.5 eV": 67, "0.75 eV": 43, "1 eV": 22, "1.25 eV": 17, "1.5 eV": 21, "2 eV": 19, "3 eV": 15, "5 eV": 9.6}, "plasmonic_quality_−ε1/ε2_at_633_nm": 0.09, "colour_CIELAB": {"L*": 77, "a*": 3, "b*": -1, "C*": 3}, "sunlight_absorbed_by_an_opaque_piece_percent": 42, "daylight_through_a_10_nm_film_percent": 25, "width_of_hyperbolic_range_eV": 0.0, "absorption_of_a_small_sphere_in_water_um2_per_um3": {"400 to 700 nm": 15, "700 to 1350 nm": 6.3}, "mean_interband_ε2_from_800_to_2500_nm": 31}, "structure": {"cell": {"a": 4.284, "c": 10.494}, "sites": [["La", "2a", 0, 0, 0], ["Ni", "2a", 0, 0, 0.3623], ["Al", "2a", 0, 0, 0.5893], ["Al", "4b", 0, 0.5, 0.2543]], "relaxed_in": "r²SCAN", "starting_structure": "a calculated one from the Open Quantum Materials Database"}, "ground_state": {"method": "r²SCAN", "program": "dft", "energy_above_hull_meV_per_atom": 46, "magnetic_order": "none"}, "notes_on_the_results": {"notes": ["The free electrons' plasma energy is 4.49 eV (4.6 across c and 4.2 along c). The mean ε₁ first rises through zero at 1.33 eV, but with an ε₂ of 18 that is too damped to count as a plasmon. The lowest zero that is sharp, or has little loss, is the plasmon at 13.89 eV.", "Up to 8 eV, the mean ε₂ of the transitions between bands has a local peak of 24 at 1.7 eV. It is already over 1 at 0.3 eV, the lowest energy that is looked at, so no onset is given. A clear window, in which it stays under 1 just above the plasmon, is looked for only where the plasmon lies under 5 eV.", "At 633 nm, by axis, ε is −3.2 + 22i across c and 1.1 + 15i along c. Depending on the polarisation, it reflects 58% across c and 48% along c, a contrast of 10 points.", "The absorption of a small sphere of it in water has no strong, clear peak between 0.5 and 5 eV, but rises to 54 μm² per μm³ by 5 eV. The sphere's plasmon needs ε₁ near −3.5 and a small ε₂.", "From 1.72 eV to 2.42 eV, ε₁ is negative for one polarisation and positive for another, and that is the widest of several such stretches. But to count as hyperbolic it has to be larger in size than ε₂ in both, and no such range is 0.05 eV wide. Within that stretch it comes nearest at 2.12 eV, where ε is −2.9 + 19i across c and 2.6 + 15i along c.", "The remaining notes are on the crystal's structure and ground state.", "Another structure of this formula, one built by analogy with a form of SmNiAl₃, in space group Pnma, lies 9 meV per atom below the crystal."]}, "run_times": {"this_property": ["r²SCAN single point with independent-particle optics (5 atoms, 600 k-points, 66 bands, k·p interpolation between the k-points): 62 s on 4 vCPUs (Intel Xeon)."]}}